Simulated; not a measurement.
{"material": "amorphous SiO₂/largely crystalline HfO₂ with an oxide layer of B, at 10.9×10¹⁴ cations/cm²", "family": "thinner and thicker dipole layers between amorphous silica and largely crystalline hafnia", "design": {"dopant": "B", "codopant": null, "share": 50, "cations": 12}, "added_cations_1e14_per_cm2": {"B": 10.88}, "method": "Learned potentials made this structure. NEP89 quenched the two films, and PET-MAD relaxed them, and then, with every mass set to 25 u, melted the middle of the stack at 5000 K, held it at 3200 K for 4.5 ps, cooled it to 1400 K in 9 ps and then to 100 K, and relaxed it. r²SCAN at 500 eV (PAW, Γ point, dipole correction) then relaxed it for up to 12 steps, towards 0.12 eV/Å. Atoms tagged 0 stayed where the potentials put them, and those tagged 2 moved as one body. The undoped stacks' and crystalline oxides' values were calculated beforehand in the DFT code, with the same PAW files. A threshold shift is the vacuum step of a blank, which is the same stack with a layer of HfO₂, less this stack's. The blank's layer has as many cations as this one. What HSE06 adds to the blank is taken from a blank with eight. No cell was tested for whether bonds still join the silica to the hafnia.", "check_against_measurements": "At this dose the method failed its check. With La, Al and Y, mean shifts from the blank were 0.37 V off, where predicting no shift gives 0.29, though the three came out in the measured order. From the stack with no layer, which wasn't the check's zero, they were 0.20 V off. The measured values were interpolated or scaled from other doses, and the other elements and quantities are unchecked at this one. No measured shift was compared for B.", "limits": "There is no silicon channel, gate metal or fixed charge, and the layer was put at the interface by hand. The potentials have no explicit long-range electrostatics. PET-MAD's energies favour large dipoles more than r²SCAN's do, so it probably exaggerates differences between layers. The slab's free faces can set its gap. The melt's height is fixed by an assumed volume for each oxide, which the added thickness mostly repeats.", "note": "This is one small glass. Its step scatters from glass to glass by 0.6 to 1.2 V, depending on the layer, so only the mean of many is a prediction. A state's shares are as the DFT code divides it among the atoms, and another division would give other shares.", "zero_of_the_shifts": "The blank only adds HfO₂ to HfO₂, which should shift nothing, yet its vacuum step lies 0.41 ± 0.05 V from that of the stack with no layer, for an unknown cause. So the zero of these shifts is unsure by about that much, and those from the blank were mostly more negative than the measured ones. This layer's mean shift is negative from the blank and positive from the stack with no layer, so the calculation doesn't show which way it moves a threshold.", "threshold_shift_of_all_cells_V": {"mean": -0.184, "standard_error": 0.105, "cells": 127, "mean_from_the_stack_with_no_layer": 0.22}, "r2SCAN": {"vacuum_step_hafnia_less_silica_eV": -2.471, "slab_gap_eV": 3.727, "highest_filled_state_shares": {"O": 0.94, "Si": 0.0, "Hf": 0.02, "B": 0.04}, "lowest_empty_state_shares": {"O": 0.39, "Si": 0.0, "Hf": 0.61, "B": 0.0}, "threshold_shift_V": 1.46, "largest_force_left_eV_per_angstrom": 0.118, "dopants": {"B": {"effective_coordination_number": 3.05, "oxygen_bond_angstrom": 1.376, "share_of_its_oxygens_on_Si": 0.27, "share_of_its_oxygens_on_Hf": 0.31}}, "Si_O_Si_bridges": 44, "oxygens_on_one_Si": 8, "O_O_bonds": 0}, "structure_from_the_learned_potentials": {"cell_angstrom": [10.5, 10.5, 30.0], "elements": "O O Si O O O O O O Si Si O Si Si Si O O O Si O O O Si O O O Si Si O O Si O O O Si O Si O O Si O O O O O Si O Si O Si Si O O Si Si Si O O O O O Si O O O O Si Si O O O O Hf O O Hf Hf O O Hf O O O Hf O O O O O O O O O Hf O O O Hf Hf O O Hf O Hf O O Hf O Hf O Hf O O O Hf O Hf Hf O O O O O Hf Hf O Hf Hf Hf Hf O O O O O O Hf O O O O Hf O O B B B O B O O O O B O O O O B B B B O B O O O O B O B O O O", "tags": "011110111000001011111011111000010110111000100010011000110110111011010101211221211111222112112222112221111222212121111222221121121111112211222222111111111111111111111111111111", "positions_angstrom": [[4.499, 5.243, 8.226], [1.621, 2.745, 10.253], [4.496, 3.042, 13.362], [6.62, 9.097, 14.194], [2.828, 8.678, 11.922], [5.368, 9.921, 8.056], [3.993, 6.601, 12.554], [8.862, 0.185, 9.972], [9.241, 5.79, 11.249], [0.792, 3.009, 8.877], [7.914, 2.068, 6.602], [8.447, 5.785, 8.736], [2.76, 0.124, 5.862], [0.438, 2.083, 6.092], [8.146, 6.396, 10.168], [2.792, 8.955, 5.448], [1.558, 5.551, 11.709], [8.54, 7.986, 10.03], [0.02, 5.734, 12.299], [5.571, 3.537, 14.458], [0.399, 9.209, 10.785], [0.823, 3.657, 5.707], [4.232, 7.911, 11.625], [5.807, 0.991, 10.044], [8.345, 9.293, 12.149], [7.695, 2.421, 10.96], [1.168, 1.974, 11.668], [3.788, 9.513, 8.25], [1.086, 4.467, 8.158], [6.609, 2.054, 5.597], [2.963, 7.455, 6.279], [4.383, 7.355, 10.078], [4.731, 3.863, 5.972], [5.239, 2.777, 11.94], [4.921, 5.843, 9.745], [4.02, 1.155, 5.443], [3.164, 5.312, 11.998], [0.309, 8.932, 14.608], [5.619, 8.713, 11.875], [8.201, 5.135, 7.279], [9.337, 1.757, 5.849], [6.716, 5.608, 6.71], [10.097, 1.608, 11.653], [8.079, 3.522, 7.306], [2.84, 0.066, 7.481], [6.01, 0.874, 8.472], [6.522, 5.974, 10.272], [5.057, 2.26, 6.13], [9.622, 5.495, 6.508], [9.068, 1.759, 10.427], [6.305, 1.725, 11.394], [3.342, 8.028, 7.756], [1.396, 0.926, 5.402], [5.08, 5.308, 6.697], [2.003, 9.675, 10.953], [6.227, 2.544, 15.562], [7.493, 1.018, 7.793], [2.024, 0.623, 11.659], [3.392, 4.183, 13.119], [1.676, 6.366, 6.296], [3.968, 4.882, 10.646], [6.798, 9.524, 12.649], [9.731, 2.833, 9.414], [4.261, 6.503, 5.899], [3.048, 9.718, 9.702], [10.257, 4.527, 13.344], [0.707, 5.04, 6.646], [9.231, 9.286, 10.752], [0.707, 1.94, 7.674], [1.296, 2.741, 13.07], [5.08, 1.998, 7.743], [6.491, 0.598, 12.528], [9.096, 4.668, 23.059], [5.634, 0.045, 20.854], [3.796, 7.481, 18.667], [3.844, 2.081, 24.165], [7.344, 2.082, 24.167], [3.799, 5.124, 18.682], [5.593, 6.03, 24.54], [2.064, 8.84, 18.98], [2.124, 10.168, 20.947], [5.468, 7.556, 20.669], [2.686, 6.219, 16.861], [9.287, 8.689, 19.245], [0.34, 8.804, 22.783], [9.097, 3.226, 24.589], [3.844, 8.804, 22.78], [7.435, 5.135, 18.826], [7.397, 7.865, 19.167], [3.848, 6.082, 22.581], [2.222, 9.244, 17.075], [3.378, 10.349, 15.288], [7.338, 8.802, 22.782], [9.089, 9.916, 23.066], [7.342, 6.084, 22.581], [9.09, 0.782, 24.539], [2.229, 4.873, 20.894], [0.411, 6.208, 20.462], [5.592, 9.92, 23.069], [7.348, 3.553, 22.773], [2.093, 3.223, 24.583], [0.37, 0.845, 20.511], [5.674, 8.556, 17.137], [2.226, 3.715, 19.017], [9.008, 4.838, 20.924], [0.344, 6.084, 22.58], [5.597, 4.67, 23.058], [5.593, 0.785, 24.546], [0.341, 7.327, 24.169], [9.202, 7.315, 20.784], [3.842, 7.328, 24.169], [7.648, 2.058, 14.857], [9.088, 8.472, 24.594], [5.568, 4.97, 20.801], [8.968, 3.78, 19.06], [2.124, 7.429, 20.619], [7.345, 6.342, 20.488], [0.342, 2.08, 24.163], [2.092, 6.028, 24.536], [3.846, 3.552, 22.771], [2.092, 0.781, 24.536], [0.34, 0.833, 22.58], [0.388, 10.084, 19.02], [7.466, 1.005, 20.465], [7.339, 7.328, 24.17], [0.364, 4.648, 19.16], [5.692, 3.963, 18.726], [2.092, 9.915, 23.064], [5.571, 8.873, 19.076], [3.842, 6.317, 20.503], [3.84, 10.069, 19.057], [9.334, 2.053, 20.092], [4.175, 2.637, 19.331], [9.038, 10.116, 20.894], [3.85, 0.833, 22.582], [2.092, 8.471, 24.592], [3.733, 0.973, 20.425], [9.145, 0.142, 14.859], [7.34, 0.834, 22.583], [0.344, 3.553, 22.769], [5.589, 8.474, 24.598], [2.096, 4.667, 23.058], [9.093, 6.03, 24.538], [5.595, 3.228, 24.584], [2.398, 6.997, 15.778], [0.477, 3.488, 13.888], [9.514, 9.311, 14.847], [7.759, 0.821, 16.727], [8.235, 0.974, 15.439], [8.655, 8.246, 14.994], [7.166, 10.398, 18.779], [1.534, 3.136, 17.287], [10.492, 7.158, 13.082], [0.346, 3.217, 16.573], [3.8, 1.677, 13.898], [6.666, 7.13, 15.536], [3.241, 8.012, 15.366], [6.228, 3.312, 16.98], [4.143, 0.913, 14.988], [2.966, 9.239, 15.936], [3.841, 6.334, 17.683], [7.919, 10.295, 17.564], [0.364, 7.516, 18.825], [7.309, 8.168, 14.927], [5.231, 1.248, 15.748], [1.267, 6.752, 15.04], [8.788, 9.31, 17.408], [9.655, 3.255, 17.264], [0.538, 7.608, 14.25], [1.876, 2.108, 20.184], [5.798, 7.321, 16.562], [6.991, 2.715, 19.639], [5.12, 6.219, 17.067], [0.395, 3.202, 15.207]]}, "structure_after_r2SCAN": {"cell_angstrom": [10.5, 10.5, 30.0], "elements": "O O Si O O O O O O Si Si O Si Si Si O O O Si O O O Si O O O Si Si O O Si O O O Si O Si O O Si O O O O O Si O Si O Si Si O O Si Si Si O O O O O Si O O O O Si Si O O O O Hf O O Hf Hf O O Hf O O O Hf O O O O O O O O O Hf O O O Hf Hf O O Hf O Hf O O Hf O Hf O Hf O O O Hf O Hf Hf O O O O O Hf Hf O Hf Hf Hf Hf O O O O O O Hf O O O O Hf O O B B B O B O O O O B O O O O B B B B O B O O O O B O B O O O", "tags": "011110111000001011111011111000010110111000100010011000110110111011010101211221211111222112112222112221111222212121111222221121121111112211222222111111111111111111111111111111", "positions_angstrom": [[4.499, 5.243, 8.226], [1.668, 2.722, 10.219], [4.67, 3.066, 13.392], [6.888, 9.061, 14.22], [2.96, 8.69, 11.956], [5.368, 9.921, 8.056], [4.072, 6.578, 12.574], [8.974, 0.148, 9.961], [9.335, 5.765, 11.288], [0.792, 3.009, 8.877], [7.914, 2.068, 6.602], [8.447, 5.785, 8.736], [2.76, 0.124, 5.862], [0.438, 2.083, 6.092], [8.217, 6.358, 10.195], [2.792, 8.955, 5.448], [1.664, 5.475, 11.716], [8.644, 7.941, 10.06], [0.137, 5.692, 12.322], [5.842, 3.524, 14.42], [0.498, 9.173, 10.819], [0.823, 3.657, 5.707], [4.337, 7.88, 11.648], [5.852, 0.972, 10.05], [8.46, 9.295, 12.145], [7.776, 2.337, 11.016], [1.264, 1.954, 11.638], [3.788, 9.513, 8.25], [1.086, 4.467, 8.158], [6.609, 2.054, 5.597], [2.963, 7.455, 6.279], [4.452, 7.333, 10.099], [4.731, 3.863, 5.972], [5.333, 2.751, 11.946], [4.983, 5.819, 9.748], [4.02, 1.155, 5.443], [3.268, 5.275, 12.021], [0.682, 8.916, 14.55], [5.75, 8.624, 11.934], [8.201, 5.135, 7.279], [9.337, 1.757, 5.849], [6.716, 5.608, 6.71], [10.197, 1.58, 11.661], [8.079, 3.522, 7.306], [2.84, 0.066, 7.481], [6.01, 0.874, 8.472], [6.582, 5.943, 10.305], [5.057, 2.26, 6.13], [9.622, 5.495, 6.508], [9.148, 1.713, 10.451], [6.369, 1.667, 11.409], [3.342, 8.028, 7.756], [1.396, 0.926, 5.402], [5.08, 5.308, 6.697], [2.092, 9.65, 10.984], [6.542, 2.521, 15.484], [7.493, 1.018, 7.793], [2.123, 0.608, 11.661], [3.557, 4.199, 13.184], [1.676, 6.366, 6.296], [4.062, 4.847, 10.667], [6.919, 9.481, 12.665], [9.749, 2.824, 9.44], [4.261, 6.503, 5.899], [3.088, 9.693, 9.708], [10.395, 4.492, 13.388], [0.707, 5.04, 6.646], [9.337, 9.253, 10.749], [0.707, 1.94, 7.674], [1.452, 2.744, 13.016], [5.08, 1.998, 7.743], [6.524, 0.536, 12.547], [9.601, 4.592, 23.032], [6.129, -0.035, 20.834], [4.26, 7.393, 18.634], [4.35, 2.005, 24.137], [7.85, 2.006, 24.139], [4.247, 5.049, 18.622], [6.099, 5.954, 24.512], [2.551, 8.76, 18.97], [2.624, 10.101, 20.934], [5.95, 7.479, 20.626], [3.157, 6.19, 16.774], [9.785, 8.627, 19.217], [0.846, 8.728, 22.756], [9.602, 3.15, 24.561], [4.349, 8.728, 22.753], [7.919, 5.068, 18.809], [7.892, 7.808, 19.147], [4.354, 6.006, 22.553], [2.616, 9.142, 17.076], [3.657, 10.377, 15.346], [7.844, 8.727, 22.754], [9.594, 9.84, 23.039], [7.848, 6.008, 22.553], [9.595, 0.706, 24.511], [2.725, 4.78, 20.866], [0.902, 6.132, 20.435], [6.097, 9.844, 23.042], [7.854, 3.478, 22.745], [2.599, 3.147, 24.555], [0.865, 0.772, 20.488], [6.162, 8.468, 17.122], [2.701, 3.629, 18.962], [9.511, 4.767, 20.908], [0.85, 6.008, 22.552], [6.102, 4.594, 23.03], [6.098, 0.709, 24.518], [0.846, 7.251, 24.142], [9.691, 7.242, 20.759], [4.348, 7.252, 24.142], [7.96, 2.017, 14.794], [9.594, 8.396, 24.566], [6.057, 4.894, 20.776], [9.44, 3.693, 19.063], [2.623, 7.349, 20.625], [7.83, 6.28, 20.455], [0.848, 2.005, 24.136], [2.597, 5.952, 24.508], [4.352, 3.476, 22.743], [2.598, 0.705, 24.509], [0.846, 0.757, 22.552], [0.883, 10.007, 19.02], [7.958, 0.939, 20.431], [7.844, 7.252, 24.143], [0.852, 4.577, 19.137], [6.166, 3.902, 18.679], [2.597, 9.839, 23.037], [6.061, 8.807, 19.04], [4.325, 6.228, 20.465], [4.324, 9.997, 19.034], [9.818, 1.98, 20.108], [4.674, 2.575, 19.323], [9.53, 10.039, 20.869], [4.356, 0.757, 22.554], [2.598, 8.395, 24.564], [4.23, 0.9, 20.391], [9.54, 0.168, 14.765], [7.845, 0.758, 22.555], [0.85, 3.477, 22.741], [6.095, 8.399, 24.571], [2.602, 4.591, 23.03], [9.598, 5.954, 24.51], [6.1, 3.152, 24.556], [2.839, 6.976, 15.693], [0.693, 3.486, 13.882], [9.894, 9.335, 14.765], [8.126, 0.732, 16.644], [8.588, 0.942, 15.358], [9.006, 8.305, 14.952], [7.651, 10.347, 18.748], [1.979, 3.045, 17.256], [10.712, 7.102, 13.125], [0.772, 3.131, 16.565], [3.971, 1.734, 13.987], [7.101, 7.063, 15.481], [3.66, 8.02, 15.309], [6.628, 3.263, 16.92], [4.401, 0.939, 15.013], [3.332, 9.209, 15.917], [4.297, 6.268, 17.621], [8.385, 10.25, 17.515], [0.859, 7.44, 18.824], [7.67, 8.163, 14.887], [5.55, 1.236, 15.701], [1.691, 6.751, 14.968], [9.302, 9.305, 17.394], [10.106, 3.096, 17.304], [0.885, 7.581, 14.214], [2.368, 2.012, 20.111], [6.266, 7.236, 16.528], [7.486, 2.642, 19.584], [5.593, 6.14, 17.045], [0.757, 3.227, 15.212]]}, "run_times": ["melt and quench of 2 cells with the learned potential PET-MAD, 64 runs (174 atoms): 2,327 to 4,877 s each on 4 vCPUs (AMD EPYC, Intel Xeon).", "r²SCAN relaxation, 128 runs (174 atoms): 106 to 581 s each on 16 vCPUs (AMD EPYC, Intel Xeon).", "HSE06 single point, 4 runs (174 atoms): 406 to 969 s each on 16 vCPUs (AMD EPYC, Intel Xeon)."]}